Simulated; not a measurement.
{"material": "YIr3B2", "space_group": "P6/mmm (191)", "method": "Plane-wave PAW DFT in our DFT code, on a perfect, fully ordered crystal, which may really be disordered, or stable only at another pressure or temperature. The main method, r²SCAN, relaxed it at 0 K within its space group, and searched its primitive cell for a lower electronic or magnetic state. Its Fermi surface is in r²SCAN, PBEsol, LAK (the meta-GGA of Lebeda, Aschebrock and Kümmel), HSE06 and r²SCAN with spin–orbit coupling, all from that structure and any moments, with no further search. Spin–orbit coupling is left out unless it's named. The interpolated bands were cut into sheets at a row of energies, for a thermal mean at 295 K, and Chambers's formula was summed over the electrons' semiclassical orbits on them, without magnetic breakdown. Except in any section on phonons, the scattering isn't calculated. Every state is assumed to have either the same mean free path λ or the same relaxation time, whose size then cancels from the weak-field Hall coefficient. In r²SCAN with spin–orbit coupling the sheets are the program's coarser ones, since the run with the usual ones failed. The Hall tensors for assumed scattering in r²SCAN with spin–orbit coupling, at 295 K, and any bands' parts of them, come instead from further runs, in which our own code summed the weak-field limit of Chambers's formula over the sheets' triangles, with no orbits. Those sheets were cut at the usual accuracy.", "definitions": "The Hall tensor R is that of E = (R B) × J, and is negative for electrons. Its mean is a third of its trace. The Hall density is 1/|eR|, from that mean, and counts the carriers only for a single round pocket. ρλ is the resistivity times an equal path, and its mean is that of the mean conductivity. The Hall mobility is the size of the mean R over the mean resistivity, so in an anisotropic metal it mixes directions. It's left out where the anisotropy is extreme, or puts it above the mobility for every choice of axes. The ballistic conductance is per area of the named plane. x lies along a, y in the plane of a and b, and z at right angles to both.", "tests": "Our tests, as shares of a Hall tensor's largest component (or of 0.5e-10 m³/C, if that is more), for assumed scattering: in the main method, finer meshes and sheets moved about 4,000 metals' tensors at 0 K by a median 0.3%, about one in 100 by over 10%, and the worst by 56%. Our own sum over the triangles stands in for the orbits where the usual sheets failed, where ρλ differs over tenfold between directions, or where the tensors at 0 and 295 K lie very far apart. In PBEsol, VASP with BoltzTraP2 repeated 131 cells of up to 8 atoms within a median 2.5% for equal paths and 5% for equal times, though a tenth were over about 20% off, and the worst 73%. The finer settings moved the mean transverse magnetoresistance at 100 T nm by a median 0.3% of itself and up to 20%, where it's over 0.001%. HSE06's k-mesh is twice as coarse as the others', and neither it nor the phonons' meshes were tested.", "lab_check": "Our Hall coefficients missed their lab check, which was fixed beforehand for equal paths. In 15 nonmagnetic compounds at room temperature, two of them silicides and none an aluminide, the main method's differed from the measured ones by a median 59%, with one sign wrong, and 5 of 14 elements' signs were wrong too. For equal times the compounds' differed by 57%, with no sign wrong. With the phonons' own scattering they differed by 39%, with no sign wrong, in the 14 that gave a value. Most of the measurements are of films or were read off figures, and three doubtful ones were left out. Other studies of three of our worst misses, which we looked for only afterwards, differ from those used by up to tenfold and lie nearer to ours, so these figures may overstate our errors up to twofold.", "series": ["Crystals in P6/mmm with 2 B, 3 Ir and 1 X in the primitive cell: Hall coefficients", "Crystals in P6/mmm with 2 B, 1 Y and 3 X in the primitive cell: Hall coefficients"], "doubts": ["Some of these results are doubtful; see the notes after them."], "with_the_phonons'_scattering": "Its phonons weren't calculated, so its stability is unchecked too.", "Hall_coefficient_at_295_K_for_assumed_scattering_1e-10_m3_C": {"r²SCAN": {"equal_mean_free_paths": {"field along a": 1.48, "field along c": -4.26, "mean": -0.434}, "equal_relaxation_times": {"field along a": 2.6, "field along c": -5.28, "mean": -0.023}}, "PBEsol": {"equal_mean_free_paths": {"field along a": 1.19, "field along c": -6.07, "mean": -1.23}, "equal_relaxation_times": {"field along a": 2.43, "field along c": -6.92, "mean": -0.688}}, "LAK": {"equal_mean_free_paths": {"field along a": 2.03, "field along c": -3.58, "mean": 0.157}, "equal_relaxation_times": {"field along a": 3.07, "field along c": -5.19, "mean": 0.317}}, "HSE06": {"equal_mean_free_paths": {"field along a": 2.05, "field along c": -0.892, "mean": 1.07}, "equal_relaxation_times": {"field along a": 4.25, "field along c": -1.25, "mean": 2.42}}, "r²SCAN with spin–orbit coupling": {"equal_mean_free_paths": {"field along a": 1.58, "field along c": -0.662, "mean": 0.834}, "equal_relaxation_times": {"field along a": 4.08, "field along c": -0.167, "mean": 2.67}}}, "its_mean_for_equal_paths": {"sign": "The methods disagree on its sign.", "range_across_methods_1e-10_m3_C": 2.3, "as_percent_of_their_mean_size": 310.0}, "from_that_mean": {"r²SCAN": {"sign": "as of electrons", "Hall_density_1e22_per_cm3": 14.4, "Hall_density_per_atom": 1.92, "Hall_mobility_for_each_nm_of_path_cm2_V_s": 0.277}, "PBEsol": {"sign": "as of electrons", "Hall_density_1e22_per_cm3": 5.08, "Hall_density_per_atom": 0.68, "Hall_mobility_for_each_nm_of_path_cm2_V_s": 0.804}, "HSE06": {"sign": "as of holes", "Hall_density_1e22_per_cm3": 5.85, "Hall_density_per_atom": 0.781, "Hall_mobility_for_each_nm_of_path_cm2_V_s": 0.567}, "r²SCAN with spin–orbit coupling": {"sign": "as of holes", "Hall_density_1e22_per_cm3": 7.48, "Hall_density_per_atom": 1.0, "Hall_mobility_for_each_nm_of_path_cm2_V_s": 0.502}}, "by_band_in_r²SCAN_for_equal_paths": {"about": "The bands near the Fermi level, upwards in energy, but for those with next to no part. Two that a screw axis sticks together on a face of the zone count as one.", "bands": [{"percent_of_the_conductivity": 50.3, "part_of_the_mean_Hall_coefficient_1e-10_m3_C": 4.83}, {"percent_of_the_conductivity": 41.0, "part_of_the_mean_Hall_coefficient_1e-10_m3_C": -3.48}, {"percent_of_the_conductivity": 8.7, "part_of_the_mean_Hall_coefficient_1e-10_m3_C": -1.79}]}, "magnetoresistance": {"about": "The rise of the resistivity in a field, in % and to no finer than 0.001, for equal paths. It depends only on the field times the path. A mean is over fields and currents along x, y and z. These values have no lab check.", "transverse_mean": {"r²SCAN": {"100 T nm": 1.7, "1000 T nm": 45.0}, "PBEsol": {"100 T nm": 1.9, "1000 T nm": 45.0}, "LAK": {"100 T nm": 1.6, "1000 T nm": 46.0}, "HSE06": {"100 T nm": 1.5, "1000 T nm": 51.0}, "r²SCAN with spin–orbit coupling": {"100 T nm": 1.7, "1000 T nm": 46.0}}, "longitudinal_mean": {"r²SCAN": {"100 T nm": 0.76, "1000 T nm": 12.0}, "PBEsol": {"100 T nm": 0.83, "1000 T nm": 13.0}, "LAK": {"100 T nm": 0.68, "1000 T nm": 12.0}, "HSE06": {"100 T nm": 0.58, "1000 T nm": 10.0}, "r²SCAN with spin–orbit coupling": {"100 T nm": 0.72, "1000 T nm": 13.0}}, "in_r²SCAN_at_100_T_nm": {"field along x": {"current along x": 1.0, "current along y": 2.3, "current along z": 1.7}, "field along y": {"current along x": 2.3, "current along y": 1.0, "current along z": 1.8}, "field along z": {"current along x": 1.2, "current along y": 1.2, "current along z": 0.24}}}, "Fermi_surface": {"r²SCAN": {"rho_lambda_1e-16_ohm_m2": {"along a": 24.9, "along c": 8.99, "mean": 15.7}, "mean_speed_1e5_m_s": 6.14, "ballistic_conductance_1e15_S_m2": {"(0001)": 0.661, "(10-10)": 0.343, "(11-20)": 0.345, "(10-11)": 0.601}}, "PBEsol": {"rho_lambda_1e-16_ohm_m2": {"along a": 25.5, "along c": 8.48, "mean": 15.3}, "mean_speed_1e5_m_s": 5.94, "ballistic_conductance_1e15_S_m2": {"(0001)": 0.693, "(10-10)": 0.34, "(11-20)": 0.342, "(10-11)": 0.626}}, "LAK": {"rho_lambda_1e-16_ohm_m2": {"along a": 24.5, "along c": 10.1, "mean": 16.6}, "mean_speed_1e5_m_s": 6.05, "ballistic_conductance_1e15_S_m2": {"(0001)": 0.601, "(10-10)": 0.342, "(11-20)": 0.344, "(10-11)": 0.552}}, "HSE06": {"rho_lambda_1e-16_ohm_m2": {"along a": 25.9, "along c": 12.2, "mean": 18.8}, "mean_speed_1e5_m_s": 6.82, "ballistic_conductance_1e15_S_m2": {"(0001)": 0.511, "(10-10)": 0.32, "(11-20)": 0.32, "(10-11)": 0.473}}, "r²SCAN with spin–orbit coupling": {"rho_lambda_1e-16_ohm_m2": {"along a": 27.0, "along c": 9.38, "mean": 16.6}, "mean_speed_1e5_m_s": 5.55, "ballistic_conductance_1e15_S_m2": {"(0001)": 0.632, "(10-10)": 0.318, "(11-20)": 0.318, "(10-11)": 0.57}}}, "at_0_K": {"Hall_coefficient_1e-10_m3_C": {"r²SCAN": {"equal_mean_free_paths": {"field along a": 2.63, "field along c": -1.35, "mean": 1.3}, "equal_relaxation_times": {"field along a": 2.55, "field along c": -4.99, "mean": 0.039}}}, "largest_change_of_a_component_with_finer_meshes_and_sheets_in_r²SCAN": {"equal_mean_free_paths": {"1e-10_m3_C": 0.026, "percent_of_the_largest_component": 1.0}, "equal_relaxation_times": {"1e-10_m3_C": 0.005, "percent_of_the_largest_component": 0.1}}}, "copper_calculated_likewise": {"Hall_coefficient_at_295_K_1e-10_m3_C": {"with_the_phonons'_scattering": {"r²SCAN": -0.399, "PBEsol": -0.389, "RPBE": -0.477}, "equal_mean_free_paths": {"r²SCAN": -0.357, "PBEsol": -0.358, "LAK": -0.35, "HSE06": -0.375}, "equal_relaxation_times": {"r²SCAN": -0.452, "PBEsol": -0.453, "LAK": -0.444, "HSE06": -0.472}}, "transverse_magnetoresistance_at_100_T_nm_percent": {"r²SCAN": 0.027, "PBEsol": 0.027, "LAK": 0.027, "HSE06": 0.028}}, "structure_in_r²SCAN": {"conventional_cell": {"lengths_A": [5.4435, 5.4435, 3.1255], "angles_deg": [90.0, 90.0, 120.0]}, "primitive_vectors_A": [[5.4435, 0.0, 0.0], [-2.7217, 4.7142, 0.0], [0.0, 0.0, 3.1255]], "fractional_sites": [["Y", 0.0, 0.0, 0.0], ["Ir", 0.5, 0.0, 0.5], ["Ir", 0.0, 0.5, 0.5], ["Ir", 0.5, 0.5, 0.5], ["B", 0.3333, 0.6667, 0.0], ["B", 0.6667, 0.3333, 0.0]]}, "notes_on_the_results": {"doubts": ["In r²SCAN its bands' parts of the mean Hall coefficient for equal paths nearly cancel, so unequal scattering could change even its sign.", "In r²SCAN its ρλ differs 2.8-fold between directions, so a polycrystal's Hall coefficient can lie far from this mean."]}, "run_times": ["r²SCAN relaxation of the crystal, with a search for lower electronic states, in our DFT code (6 atoms): 71 s on 32 vCPUs (Intel Xeon).", "r²SCAN Fermi sheets at 295 K, with their orbits in a magnetic field, in our DFT code (6 atoms): 268 s on 16 vCPUs (AMD EPYC).", "r²SCAN Fermi sheets at 0 K, with their orbits in a magnetic field, in our DFT code, 2 runs (6 atoms): 16 to 34 s each on 16 vCPUs (AMD EPYC).", "PBEsol Fermi sheets at 295 K, with their orbits in a magnetic field, in our DFT code (6 atoms): 368 s on 16 vCPUs (Intel Xeon).", "LAK Fermi sheets at 295 K, with their orbits in a magnetic field, in our DFT code (6 atoms): 213 s on 16 vCPUs (Intel Xeon).", "HSE06 Fermi sheets at 295 K, with their orbits in a magnetic field, in our DFT code (6 atoms): 97 s on 16 vCPUs (AMD EPYC).", "r²SCAN with spin–orbit coupling Fermi sheets at 295 K, with their orbits in a magnetic field, in our DFT code, in which at least one calculation stopped for want of memory: 64 s on 16 vCPUs (AMD EPYC).", "r²SCAN with spin–orbit coupling Fermi sheets at 295 K, with their orbits in a magnetic field, in our DFT code (6 atoms): 40 s on 16 vCPUs (Intel Xeon).", "r²SCAN with spin–orbit coupling Fermi sheets at 295 K, for the sum over their triangles, in our DFT code (6 atoms): 275 s on 16 vCPUs (Intel Xeon)."]}